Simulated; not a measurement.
{"formula": "TaIr4Al5", "space_group": "P4/mmm", "property": "relaxed structure and formation energy", "method": {"name": "r²SCAN", "program": "our DFT code", "known_error": "On alloys and other crystals with few anions or none in our tests, it missed measured formation enthalpies by 0.05 eV per atom and volumes by 1.5% on average. Its competing phases and elements may have used any of our builds. Put on one zero, their energies agreed within 0.13 meV per atom in nine of ten, but about one magnetic run in fifty ended in another state."}, "notes": ["A learned potential took the relaxation's first steps, and DFT finished it. No distortion of lower symmetry was looked for, except any that an order of spins or orbitals brings, so the crystal may be unstable against one.", "The values with spin–orbit coupling rest on a further run, with no atom moved. All the others leave it out. In our tests on six compounds, our DFT code and VASP differed by 0.01 eV per atom on average in the coupling's effect on the formation energy.", "The hull is built from a list of measured and predicted phases of these elements, in the same method. Most of those were relaxed by a learned potential and then loosely by DFT, which in a few left the potential's cell as it was.", "In our tests the cohesive energies of 22 transition metals missed by 0.4 eV per atom on average, and a compound carries its elements' errors in proportion.", "The states at the Fermi level are averaged over about 0.1 eV.", "A label such as Ir1 counts that element's sites, in the structure's order.", "The formation energy is relative to bcc Ta, fcc Ir and fcc Al.", "Our list of phases has no other structure of this formula, so none was compared."], "values": {"formation_energy_eV_per_atom": -0.89, "energy_above_hull_meV_per_atom": 31, "cohesive_energy_eV_per_atom": 6.33, "band_gap_eV": 0.0, "states_at_fermi_level_per_eV_per_atom": 0.17, "unenhanced_sommerfeld_coefficient_mJ_per_K2_per_mol_of_atoms": 0.4, "density_g_per_cm3": 12.83, "volume_Å3_per_atom": 14.04, "magnetic_order": "none", "formation_energy_with_spin_orbit_eV_per_atom": -0.867, "band_gap_with_spin_orbit_eV": 0.0, "states_at_fermi_level_with_spin_orbit_per_eV_per_atom": 0.17, "dimensions_of_bonding": 3, "is_polar": false, "nearest_neighbours_Å": {"Ir–Al": 2.58, "Ta–Al": 2.85}, "neighbours": {"Ta": "8 Al at 2.85 Å and 4 Ta at 2.96 Å [cuboctahedron]", "Ir1": "8 Al (4 at 2.58 and 4 at 2.59 Å) and 5 Ir (4 at 2.96 and 1 at 3.05 Å)", "Ir2": "8 Al (4 at 2.58 and 4 at 2.60 Å) and 6 Ir (4 at 2.96, 1 at 3.02 and 1 at 3.05 Å)", "Al1": "8 Ir at 2.58 Å and 6 Al (4 at 2.96 and 2 at 3.05 Å)", "Al2": "4 Ir at 2.59 Å, 4 Ta at 2.85 Å and 5 Al (4 at 2.96 and 1 at 3.03 Å)", "Al3": "8 Ir (4 at 2.58 and 4 at 2.60 Å) and 6 Al (4 at 2.96, 1 at 3.03 and 1 at 3.05 Å)"}, "shortest_distances_of_other_pairs_Å": {"Ta–Ir": 3.45}, "lowest_mixture_of_other_formulas": [{"formula": "IrAl", "space_group": "Pm-3m", "share_of_atoms": 0.7, "formation_energy_eV_per_atom": -1.037, "structure_is_from": "the Materials Project"}, {"formula": "Ta2IrAl3", "space_group": "P6_3/mmc", "share_of_atoms": 0.3, "formation_energy_eV_per_atom": -0.652, "structure_is_by_analogy": true}], "energy_above_that_mixture_meV_per_atom": 31}, "structure": {"cell": {"a": 2.959, "c": 16.027}, "sites": [["Ta", "1a", 0, 0, 0], ["Ir", "2g", 0, 0, 0.2155], ["Ir", "2g", 0, 0, 0.4057], ["Al", "1d", 0.5, 0.5, 0.5], ["Al", "2h", 0.5, 0.5, 0.1207], ["Al", "2h", 0.5, 0.5, 0.3099]], "relaxed_in": "r²SCAN", "before_relaxation": {"source": "a guess, made by putting other elements into a known structure and scaling its cell", "space_group": "P4/mmm", "cell": {"a": 2.986, "c": 16.089}, "sites": [["Ta", "1a", 0, 0, 0], ["Ir", "2g", 0, 0, 0.2156], ["Ir", "2g", 0, 0, 0.4056], ["Al", "1d", 0.5, 0.5, 0.5], ["Al", "2h", 0.5, 0.5, 0.1213], ["Al", "2h", 0.5, 0.5, 0.3096]]}}, "notes_on_the_results": {"notes": ["No lower state came from starting with parallel or opposed spins.", "Its electrons could fill whole bands, but these overlap the next by at least 1.33 eV."]}, "run_times": {"relaxation_and_ground_state": ["The learned potential PET-MAD, first guess at the structure, which DFT may not use (10 atoms): 19 s on 4 vCPUs (AMD EPYC).", "Our DFT code, r²SCAN single point, 6 runs (10 atoms): from 8 s (288 k-points, light settings) to 15 s (676 k-points) on 4 vCPUs (AMD EPYC), summing to 71 s.", "Our DFT code, r²SCAN single point, 4 runs (20 atoms, 144 k-points, spin-polarised, light settings): 9 to 11 s each on 16 vCPUs (AMD EPYC), summing to 39 s.", "Our DFT code, r²SCAN relaxation (10 atoms, 324 k-points, 5 steps): 9 s on 16 vCPUs (AMD EPYC).", "Our DFT code, r²SCAN single point with band energies (10 atoms, 507 k-points, bands at 169 k-points): 8 s on 16 vCPUs (AMD EPYC).", "Our DFT code, r²SCAN single point with density of states (10 atoms, 162 k-points, 1,296-point k-mesh for the density of states): 18 s on 4 vCPUs (AMD EPYC).", "Our DFT code, r²SCAN+SOC single point with density of states (10 atoms, 162 k-points, 1,296-point k-mesh for the density of states): 13 s on 16 vCPUs (AMD EPYC).", "Together these used 26 vCPU-minutes."]}}